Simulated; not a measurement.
{"formula": "CoRu5Ga6", "space_group": "Immm", "property": "Bader charges", "method": {"name": "r²SCAN, with Bader's analysis of the density", "program": "our DFT code", "known_error": "In our tests on over 100 crystals, our DFT code's and VASP's mean charges of an element differed by 0.01 e in the median, and by about 0.3 e at most, in perchlorates, where our DFT code's match a calculation with all the electrons."}, "notes": ["Sites are numbered by element in the order of the structure's list, and are given only where an element's atoms differ by 0.05 e or more.", "A Bader charge is not an oxidation state: in a salt it's usually smaller, and in an alloy it also counts how the atoms share the space.", "Our own script averages the atoms' charges, and gives any maximum of the density on a bond between two like atoms of a non-metal or metalloid to those atoms.", "Electrons between the atoms, as in an electride, count as an atom's unless the density has a maximum there.", "The remaining notes are on the crystal's structure and ground state.", "r²SCAN puts the magnetic metals Cr, Fe and Co too low in energy beside many of their compounds, so one that has been made can seem unstable, most of all where that element is among its competing phases.", "r²SCAN can give a metal moments that are too large, or that the real one lacks, and can choose the wrong order."], "values": {"mean_charges_e": {"Co": -0.07, "Ru": -0.62, "Ga": 0.53}, "charges_of_unlike_sites_e": {"Ru1": -0.65, "Ru2": -0.58, "Ru3": -0.64}, "mean_basin_volumes_Å3": {"Co": 12.1, "Ru": 16.3, "Ga": 11.0}}, "structure": {"cell": {"a": 4.206, "b": 5.996, "c": 12.635}, "sites": [["Co", "2a", 0, 0, 0], ["Ru", "2d", 0.5, 0, 0.5], ["Ru", "4i", 0, 0, 0.3329], ["Ru", "4j", 0.5, 0, 0.1609], ["Ga", "4h", 0, 0.2492, 0.5], ["Ga", "8l", 0, 0.2498, 0.1666]], "relaxed_in": "r²SCAN", "starting_structure": "a calculated one from the Alexandria database"}, "ground_state": {"method": "r²SCAN", "program": "our DFT code", "energy_above_hull_meV_per_atom": 25, "magnetic_order": "antiferromagnetic"}, "run_times": {"this_property": ["Our DFT code, r²SCAN single point with Bader charges (24 atoms, 288 k-points, spin-polarised): 2.1 min on 16 vCPUs (AMD EPYC)."]}}